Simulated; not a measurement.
{"formula": "C6H4N2O2S", "space_group": "P2_1/c", "property": "relaxed structure and formation energy", "method": {"name": "r²SCAN+rVV10", "program": "dft", "known_error": "On molecular and organic crystals with hydrogen in our tests, none with a Hubbard U, it put 14 formation energies 0.1 eV per atom below their measured enthalpies, and made volumes 5% too small, on average. Its competing phases and elements may have used any of our builds. Put on one zero, their energies agreed within 0.13 meV per atom in nine of ten, but about one magnetic run in fifty ended in another state."}, "notes": ["The hull is built from a list of measured and predicted phases of these elements, in the same method. Most of those were relaxed by a learned potential and then loosely by DFT, which in a few left the potential's cell as it was.", "The formation energy leaves out zero-point energy, which matters with so much hydrogen, and in our tests those of compounds rich in N–H bonds lay 0.06 to 0.19 eV per atom below their measured enthalpies.", "The cohesive energy is relative to free atoms, and not to free molecules.", "An organic compound can lie far above the hull and still keep, since its bonds change only over high barriers.", "The groups are judged by their atoms' distances, and leave out bonds to metals.", "A label such as C1 counts that element's sites, in the structure's order.", "The formation energy is relative to graphite, H₂ molecules, O₂ molecules, N₂ molecules and orthorhombic S₈.", "Our list of phases has no other structure of this formula, so none was compared.", "In a crystal of molecules, the gap in r²SCAN+rVV10 was typically 35 to 45% narrower than by G₀W₀ in our tests."], "values": {"formation_energy_eV_per_atom": -0.107, "energy_above_hull_meV_per_atom": 356, "cohesive_energy_eV_per_atom": 5.04, "band_gap_eV": 2.83, "gap_is_direct": true, "least_direct_gap_eV": 2.83, "density_g_per_cm3": 1.64, "volume_Å3_per_atom": 11.34, "magnetic_order": "none", "covalent_groups_of_non_metals_per_formula_unit": {"C6H4N2O2S": 1}, "dimensions_of_bonding": 0, "is_polar": false, "nearest_neighbours_Å": {"H–N": 1.03, "C–H": 1.08, "C–N": 1.3, "C–O": 1.36, "C–S": 1.65}, "neighbours": {"C1": "1 N at 1.30 Å, 1 O at 1.37 Å and 1 C at 1.42 Å", "C2": "1 O at 1.36 Å and 2 C at 1.37 and 1.42 Å", "C3": "1 H at 1.08 Å, 1 O at 1.36 Å and 1 C at 1.36 Å (O–C–C 110°)", "C4 and C6": "1 H at 1.08 Å and 2 C at 1.36 to 1.42 Å (C–C–C 106 to 107°)", "C5": "1 N at 1.33 Å, 1 O at 1.37 Å (N–C–O 105°) and 1 S at 1.65 Å", "H1": "1 N at 1.03 Å, facing 1 S at 2.32 Å (N–H···S 162°)", "H2, H3 and H4": "1 C at 1.08 Å", "O1 and O2": "2 C at 1.36 to 1.37 Å (106° apart)", "N1": "1 H at 1.03 Å, 1 C at 1.33 Å and 1 N at 1.36 Å (C–N–N 113°)", "N2": "1 C at 1.30 Å and 1 N at 1.36 Å (C–N–N 103°)", "S": "1 C at 1.65 Å"}, "lowest_mixture_of_other_formulas": [{"formula": "(NH4)2SO4", "space_group": "Pna2_1", "share_of_atoms": 0.5, "formation_energy_eV_per_atom": -0.92, "structure_is_from": "the Materials Project"}, {"formula": "C", "share_of_atoms": 0.4}, {"formula": "N2", "space_group": "P4_2/mnm", "share_of_atoms": 0.067, "formation_energy_eV_per_atom": -0.047, "structure_is_from": "the Materials Project"}, {"formula": "S", "share_of_atoms": 0.033}], "energy_above_that_mixture_meV_per_atom": 356}, "measured": ["Measured at 100 K: a = 5.194 Å, b = 20.102 Å, c = 6.914 Å and β = 102.57° (Acta Crystallographica E, 2004; COD 2203359). The relaxed volume is 3.5% smaller. In the measured cell, the relaxed fractional coordinates put every atom but H within 0.06 Å of its measured place, and every H within 0.27 Å. A measured place of H is often rough, above all where it was found with X-rays, which hardly see H and put it too near the atom that it is bonded to.", "Measured: volume 11.74 Å³/atom (100 K, diffraction)."], "structure": {"cell": {"a": 5.084, "b": 19.935, "c": 6.837, "beta": 100.98}, "sites": [["C", "4e", 0.0244, 0.1952, 0.1086], ["C", "4e", 0.0452, 0.2337, 0.6178], ["C", "4e", 0.1071, 0.6324, 0.9482], ["C", "4e", 0.1488, 0.1257, 0.6548], ["C", "4e", 0.1682, 0.0925, 0.1585], ["C", "4e", 0.2494, 0.1915, 0.6985], ["H", "4e", 0.1933, 0.5549, 0.5073], ["H", "4e", 0.261, 0.5974, 1.0134], ["H", "4e", 0.2519, 0.0788, 0.694], ["H", "4e", 0.4445, 0.2057, 0.7797], ["O", "4e", 0.1734, 0.6983, 0.9728], ["O", "4e", 0.2413, 0.158, 0.1949], ["N", "4e", 0.0835, 0.595, 0.442], ["N", "4e", 0.1768, 0.6589, 0.4766], ["S", "4e", 0.3649, 0.0277, 0.234]], "relaxed_in": "r²SCAN+rVV10", "before_relaxation": {"source": "a measured one from the Crystallography Open Database", "space_group": "P2_1/c", "cell": {"a": 5.194, "b": 20.102, "c": 6.914, "beta": 102.57}, "sites": [["C", "4e", 0.0262, 0.1943, 0.1071], ["C", "4e", 0.0494, 0.2345, 0.6179], ["C", "4e", 0.1001, 0.6339, 0.9459], ["C", "4e", 0.1523, 0.1275, 0.6533], ["C", "4e", 0.1724, 0.0922, 0.1565], ["C", "4e", 0.252, 0.1934, 0.6954], ["H", "4e", 0.1719, 0.5594, 0.4789], ["H", "4e", 0.2119, 0.5984, 0.9913], ["H", "4e", 0.2439, 0.088, 0.6876], ["H", "4e", 0.4208, 0.2056, 0.7621], ["O", "4e", 0.1704, 0.6994, 0.9708], ["O", "4e", 0.246, 0.1574, 0.1917], ["N", "4e", 0.0789, 0.5943, 0.441], ["N", "4e", 0.1744, 0.6583, 0.475], ["S", "4e", 0.3714, 0.0282, 0.2294]]}}, "notes_on_the_results": {"notes": ["DFT reaches this structure both by itself and after a learned potential has taken the relaxation's first steps. No distortion of lower symmetry was looked for, except any that an order of spins or orbitals brings, so the crystal may be unstable against one.", "The strongest bonds, judged by their lengths, form separate C₆H₄O₂N₂S groups, and the shortest contact between those is H–S at 2.32 Å. Between atoms other than H it is C–O at 3.21 Å.", "The relaxed crystal is itself among the listed phases, and the Materials Project or the COD lists a sample in its space group.", "No moments survive from a start with parallel spins.", "The band gap is direct, at the zone-boundary point k = (0.5, 0, 0). Here k is in the reciprocal axes of the conventional cell."]}, "run_times": {"relaxation_and_ground_state": ["The learned potential PET-MAD, first guess at the structure, which DFT may not use (60 atoms): 38 s on 4 vCPUs (AMD EPYC).", "r²SCAN+rVV10 single point, 2 runs (60 atoms, spin-polarised): 21 s (12 k-points) and 24 s (16 k-points) on 16 vCPUs (Intel Xeon).", "r²SCAN+rVV10 relaxation, 5 runs (60 atoms): from 16 s (16 k-points, 2 steps) to 51 s (12 k-points, 15 steps) on 16 vCPUs (Intel Xeon), summing to 2.6 min.", "r²SCAN+rVV10 single point with band energies, 2 runs (60 atoms, 16 k-points): 31 s (bands at 15 k-points) and 36 s (bands at 51 k-points) on 16 vCPUs (Intel Xeon).", "Together these used 74 vCPU-minutes."]}}